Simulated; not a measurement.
{"formula": "CuAuS", "space_group": "Cmcm", "property": "large polarons", "method": {"name": "r²SCAN, by Fröhlich's model and Feynman's solution of it, from the band masses, the Born charges and the vibrations at Γ", "program": "dft", "known_error": "In our tests on six simple semiconductors and halides, the electrons' coupling lay within 20% of the value that follows from measurements in five (listed by Devreese, arXiv:cond-mat/0004497) and was half of it in CuCl (whose measured phonon we took from memory), and holes, edges of d or f bands and compounds of Pb, Bi or Po weren't tested."}, "notes": ["Spin–orbit coupling is left out. Where an edge is made of the levels of Au, other than s levels, it can change that carrier's mass severalfold, and the other values change with the mass.", "Masses are in electron masses, at the polar phonons' energy from each band edge, and α is the Fröhlich coupling. The model leaves out short-range forces, which can trap a carrier whatever its α.", "Here k is in the reciprocal vectors of the cell that is given.", "The remaining notes are on the crystal's structure and ground state.", "r²SCAN puts Cu's and Ag's filled d levels too high, so such a compound's gap is typically 0.6 to 1.1 eV too narrow, and can close."], "caution": "Some of these results are doubtful; see the notes after them.", "values": {"electron_frohlich_coupling": 0.324, "electron_polaron_binding_meV": 5.0, "electron_polaron_mass_m_e": 0.3, "hole_frohlich_coupling": 0.673, "hole_polaron_binding_meV": 11, "hole_polaron_mass_m_e": 1.3, "mean_longitudinal_polar_phonon_meV": 15}, "structure": {"cell": {"a": 4.121, "b": 8.576, "c": 6.991}, "sites": [["Cu", "4c", 0, 0.2377, 0.25], ["Au", "4a", 0, 0, 0], ["S", "4c", 0, 0.8218, 0.25]], "relaxed_in": "r²SCAN", "starting_structure": "a calculated one from the Alexandria database"}, "ground_state": {"method": "r²SCAN", "program": "dft", "energy_above_hull_meV_per_atom": 40, "magnetic_order": "none"}, "notes_on_the_results": {"notes": ["ε∞ is 10.00 and ε₀ is 12.7, and 1/ε∞ − 1/ε₀, as a mean over directions, is 0.0195. The longitudinal polar modes that screen most lie between 8 and 42 meV. One mean stands for them only roughly.", "Electrons, at a point near k = (0, 0.17, 0): the conductivity mass is 0.28, and α uses ⟨√m⟩² = 0.29. Summed over the polar modes, α is 0.32, and with a mean phonon of 15 meV the length √(ħ/2mω) is 29.5 Å. The polaron is bound by 5.0 meV, and its mass is 0.30.", "Holes, at a point near k = (0.12, 0.04, 0.31): the conductivity mass is 1.1, and α uses ⟨√m⟩² = 1.2. Summed over the polar modes, α is 0.67, and with a mean phonon of 16 meV the length √(ħ/2mω) is 14.3 Å. The polaron is bound by 10.5 meV, and its mass is 1.3. At 0.28 Å⁻¹ from this edge the band is still within 0.03 eV of it, where even the heaviest fitted mass would put it 0.13 eV away. So the band is flatter along that way than the model takes it to be, or has another valley there, and these carriers' values are rough.", "With so narrow a calculated gap, ε∞ and a light band's mass can be far off, and the polarons' values with them."]}, "run_times": {"this_property": ["r²SCAN DFPT Γ-point phonons, permittivity and Born charges with their ground state (6 atoms, 192 k-points, 756-point k-mesh for the density and further k-points of its own for the field's response): 52 s on 16 vCPUs (AMD EPYC).", "r²SCAN single point with band energies, 3 runs (6 atoms, 192 k-points): from 6 s (bands at 1 k-point) to 11 s (bands at 99 k-points) on 4 vCPUs (AMD EPYC), summing to 23 s.", "r²SCAN single point with band energies (6 atoms, 192 k-points, bands at 393 k-points): 10 s on 16 vCPUs (AMD EPYC).", "Together these used 18 vCPU-minutes."]}}